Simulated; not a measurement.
{"formula": "K2PbNpCl8", "space_group": "P2/m", "property": "magnetic ground state among collinear orders", "method": {"name": "r²SCAN+rVV10", "program": "dft", "known_error": "On compounds of Ce, Yb and the actinides in our tests, it told rightly whether a magnet has a net moment or is an antiferromagnet in 29 of 41, and gave moments to 30 of 43 that have no magnetic order."}, "notes": ["The moments are spins alone, and a site's is that within a sphere whose radius is about 0.4 of its atom's shortest bond.", "The values with spin–orbit coupling rest on a further run, with no atom moved and the spins started along c. All the others leave it out. A small change in an actinide's spin doesn't show that the coupling matters little.", "A partly filled 5f shell has several states in r²SCAN, and a calculation can end in one that is up to 0.1 eV per atom above the lowest, with another gap and another ranking of the magnetic orders.", "The moments on neptunium are the spins alone, without the orbital moment, which opposes the spin and is usually as large or larger. The real moments on neptunium, and their order, may be quite different, or they may vanish.", "r²SCAN puts the filled 5f levels of neptunium too high and the empty ones too low, so the real gap may be much wider than r²SCAN's, as it was by 1.5 to 2 eV in our tests of three dioxides."], "caution": "Some of these results are doubtful; see the notes after them.", "values": {"magnetic_order": "ferromagnetic", "kind_of_order_is_decided_in_this_method": false, "net_moment_μB_per_formula_unit": 3.0, "magnetisation_T": 0.1, "site_moments_μB": {"Np": 2.91}, "with_spin_orbit": {"sizes_of_spin_moments_μB": {"Np": 2.77}, "net_spin_moment_μB_per_formula_unit": 2.88}, "without_it_on_the_same_k_points": {"sizes_of_spin_moments_μB": {"Np": 2.91}, "net_spin_moment_μB_per_formula_unit": 3.0}, "list_of_orders": [{"order": "spins opposed in none of the Np–Np pairs at 4.80 Å, all at 7.26 Å and all at 9.69 Å", "energy_meV_per_magnetic_atom": -0.2}, {"order": "spins opposed in none of the Np–Np pairs at 4.80 Å, none at 7.26 Å and all at 9.69 Å", "energy_meV_per_magnetic_atom": -0.2}, {"order": "spins opposed in none of the Np–Np pairs at 4.80 Å, all at 7.26 Å and none at 9.69 Å", "energy_meV_per_magnetic_atom": -0.1}, {"order": "parallel spins", "energy_meV_per_magnetic_atom": 0}, {"order": "spins opposed in all of the Np–Np pairs at 4.80 Å, all at 7.26 Å and all at 9.69 Å", "energy_meV_per_magnetic_atom": 1.0}]}, "structure": {"cell": {"a": 4.798, "b": 9.687, "c": 7.26, "beta": 91.55}, "sites": [["K", "2i", 0, 0.2475, 0], ["Pb", "1g", 0.5, 0, 0.5], ["Np", "1h", 0.5, 0.5, 0.5], ["Cl", "2m", -0.0043, 0, 0.262], ["Cl", "2n", 0.0062, 0.5, 0.2883], ["Cl", "4o", 0.49, 0.2781, 0.723]], "relaxed_in": "r²SCAN+rVV10", "starting_structure": "a calculated one from the Alexandria database"}, "ground_state": {"method": "r²SCAN+rVV10", "program": "dft", "energy_above_hull_meV_per_atom": 66}, "notes_on_the_results": {"notes": ["By their coarse meshes of k-points, the list's energies can be several meV off.", "The crystal's relaxation moved far from the starting structure.", "The magnetic order is undecided, since the lowest states are too close to rank with confidence. One of them has opposed spins and no net moment, and the values are for another.", "This is the lowest state found from 14 collinear starts. The list's distances and energies, per Np, are from rougher runs with fewer k-points, on the structure relaxed from parallel spins. With the full k-points, and relaxed only where that promised a gain, the best other state lies within 0.1 meV per Np of it. In the rougher runs, an opposed order at +1.0 meV per Np has a gap in r²SCAN+rVV10 that is 0.12 eV wider than parallel spins'. The list leaves out further states, from +1.1 up."]}}